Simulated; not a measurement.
{"formula": "Na2MgUSe4", "space_group": "P2/m", "property": "refractive index and optical absorption", "method": {"name": "r²SCAN+rVV10 by independent particles, moved to HSE06's gap, without excitons, local fields, phonons or spin–orbit coupling", "program": "dft", "known_error": "We have no test on magnets, and in our tests on 54 other crystals with direct gaps over 1.2 eV, it missed the refractive index measured below the gap by 3% on average."}, "notes": ["Spin–orbit coupling, which is left out, splits a partly filled f shell, and may change the gap and this spectrum markedly.", "The onsets share the error of HSE06's gap. We have no test on such magnets, and in our tests on four magnetic dioxides of actinides HSE06 missed the measured gap by 0.3 eV on average.", "Coordinates of k are in the reciprocal axes of the conventional cell.", "The remaining notes are on the crystal's structure and ground state.", "A partly filled 5f shell has several states in r²SCAN, and a calculation can end in one that is up to 0.1 eV per atom above the lowest, with another gap and another ranking of the magnetic orders.", "The ground state's moments on uranium are the spins alone, without the orbital moments that spin–orbit coupling brings. The real moments on uranium, and their order, may be quite different, or they may vanish.", "r²SCAN puts the filled 5f levels of uranium too high and the empty ones too low, so the real gap may be much wider than r²SCAN's.", "r²SCAN+rVV10 can choose the wrong magnetic order, or give one to a crystal that really has none."], "caution": "Some of these results are doubtful; see the notes after them.", "values": {"refractive_index_at_long_wavelengths": 2.28, "electronic_permittivity": 5.18, "refractive_index_at_589_nm": 2.4, "refractive_index_at_589_nm_by_polarisation": {"at 36° from c": 2.25, "at 17° from a": 2.42, "along b": 2.53}, "birefringence_at_long_wavelengths": 0.184, "birefringence_at_589_nm": 0.283, "abbe_number": null, "onset_of_direct_absorption_at_1_per_μm_eV": 2.73, "onset_above_band_gap_eV": 0.47, "onset_of_direct_absorption_at_10_per_μm_eV": 3.03, "direct_absorption_at_589_nm_per_μm": 0, "efficiency_of_an_ideal_solar_cell_0.5_μm_thick_by_direct_absorption_percent": 8.0}, "structure": {"cell": {"a": 6.901, "b": 4.113, "c": 7.242, "beta": 108.83}, "sites": [["Na", "1a", 0, 0, 0], ["Na", "1e", 0.5, 0.5, 0], ["Mg", "1f", 0, 0.5, 0.5], ["U", "1g", 0.5, 0, 0.5], ["Se", "2m", 0.2379, 0, 0.7228], ["Se", "2n", 0.2503, 0.5, 0.2662]], "relaxed_in": "r²SCAN+rVV10", "starting_structure": "a calculated one from the Alexandria database"}, "ground_state": {"method": "r²SCAN+rVV10", "program": "dft", "energy_above_hull_meV_per_atom": 16, "magnetic_order": "ferromagnetic", "kind_of_order_is_decided_in_this_method": false}, "notes_on_the_results": {"notes": ["Every transition is moved up by 1.76 eV, which makes the least direct gap 2.36 eV, as in HSE06. The band gap in HSE06 is 2.26 eV, and without phonons nothing is absorbed between the two.", "The transition across r²SCAN+rVV10's least direct gap, at the zone-boundary point k = (0.5, 0, −0.5), is forbidden or nearly so: its Kane energy 2|p|²/m is under 0.01 eV. The first transition at that point whose mean Kane energy is 1 eV or more lies 2.89 eV higher.", "Direct absorption that is under 1 per μm, but can still matter in a thick piece, begins at the least direct gap of 2.36 eV.", "Some polarisation reaches 1 per μm at 2.63 eV, and at 2.77 eV all of them do, a spread of 0.13 eV. The first polarisation lies along b and the last at 50° from a, 90° apart.", "The mean index rises by 0.1420 from 656 to 486 nm, for an Abbe number of 9.9, which doesn't count, since the crystal absorbs at or near those wavelengths.", "Sunlight (AM1.5G) offers 9.6 mA/cm² above the band gap of 2.26 eV, of which a film 500 nm thick on a mirror, with no reflection at its front, absorbs 4.5 by direct transitions. With only the radiative loss of a perfect absorber with that gap, a film's efficiency would be 8.0%. That is as uncertain as the absorption near the edge.", "The shift exceeds the gap that it corrects, so the strength of the absorption near the edge is uncertain. Where that absorption is strong, the index is uncertain too, even at long wavelengths. In a magnet one shift for all transitions is crude, and those within an ion's own shell, which colour many such crystals, are missing. With uranium, spin–orbit coupling could lower the edge by anything from almost nothing to about 1.2 eV, and no value from this spectrum is corrected for that. If p, d or f levels of uranium form a band edge, spin–orbit coupling mixes them, which can brighten a weak or forbidden transition, though not one that parity forbids, and can shrink the spread between polarisations. r²SCAN+rVV10 misplaces the f levels of uranium, so the transitions from or to them are unreliable.", "The remaining notes are on the crystal's structure and ground state.", "The magnetic order is undecided, since the states that were compared may fill their orbitals differently."]}, "run_times": {"this_property": ["HSE06 single point with band energies, 2 runs (8 atoms, 45 k-points, bands at 8 k-points, spin-polarised): 4.6 to 12 min each on 16 vCPUs (Intel Xeon).", "PBEsol+U single point, 3 runs (8 atoms, 18 k-points, spin-polarised): 14 to 89 s each on 4 vCPUs (Intel Xeon), summing to 2.3 min.", "PBEsol+U search for the lowest filling of the orbitals (8 atoms, 18 k-points, spin-polarised, light settings): 5.5 min on 4 vCPUs (Intel Xeon).", "r²SCAN+rVV10 single point with independent-particle optics, 2 runs (8 atoms, 210 k-points, spin-polarised): 5.0 min (1 k-point for the optics, 25 empty bands) and 8.5 min (49 empty bands, k·p interpolation between the k-points) on 16 vCPUs (Intel Xeon).", "Together these used 8.5 vCPU-hours."]}}